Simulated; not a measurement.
{"formula": "Sc4TiCu5", "space_group": "P4/mmm", "property": "magnetic moments under pressure", "method": {"name": "r²SCAN, from cells of slightly less and more volume with the shape and atoms relaxed, at 0 K", "program": "dft", "known_error": "In our tests of r²SCAN on three strongly magnetic metals, the net moment's fall with pressure was within 12% of the measured one in two of them, but three times too small in YFe₂, and in 29 crystals whose d ln m/d ln V was 1 or more, another meta-GGA found no magnetic order in half, and typically differed by a factor of two in the rest."}, "notes": ["The remaining notes are on the crystal's structure and ground state.", "r²SCAN can give a metal moments that are too large, or that the real one lacks, and can choose the wrong order."], "caution": "The crystal's structure or ground state is in some doubt; see the notes after the results.", "values": {"log_moment_slope_with_log_volume": 0.75, "hydrostatic_bulk_modulus_GPa": 102}, "structure": {"cell": {"a": 3.204, "c": 15.989}, "sites": [["Sc", "2g", 0, 0, 0.1928], ["Sc", "2g", 0, 0, 0.3977], ["Ti", "1a", 0, 0, 0], ["Cu", "1d", 0.5, 0.5, 0.5], ["Cu", "2h", 0.5, 0.5, 0.0881], ["Cu", "2h", 0.5, 0.5, 0.2959]], "relaxed_in": "r²SCAN", "starting_structure": "a calculated one from the Alexandria database"}, "ground_state": {"method": "r²SCAN", "program": "dft", "energy_above_hull_meV_per_atom": 24, "magnetic_order": "ferromagnetic", "kind_of_order_is_decided_in_this_method": false}, "notes_on_the_results": {"notes": ["With 2% less and more volume (steps of 0.02 in ln V), and the shape and atoms relaxed, in the same magnetic order, the pressure changes by +2.13 and −1.95 GPa, which is a bulk modulus of 102 GPa. Each 1% of volume changes a by 0.34% and c by 0.32%.", "The integral of the spin density's size, which is 0.14 μB per atom, changes by −1.44% when squeezed and by +1.57% when stretched, so d ln m/d ln V is 0.75. The net moment changes by −0.017 and +0.019 μB per formula unit.", "The remaining notes are on the crystal's structure and ground state.", "The magnetic order is undecided, since the lowest states are too close to rank with confidence."]}, "run_times": {"this_property": ["r²SCAN relaxation in a fixed cell, 5 runs (10 atoms, 512 k-points, spin-polarised): from 21 s (1 step) to 52 s (3 steps) on 16 vCPUs (Intel Xeon), summing to 2.9 min."]}}